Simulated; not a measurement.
{"step": "Al(CH3)3* + MoOF4* → Al(CH3)3F* + MoOF3*", "face": "Mo(110)", "about": "Part of a network of reactions for the thermal atomic layer deposition of Mo on itself. The slab was cut from the crystal at rev-vdW-DF2's lattice (a = 3.149 Å), and is 6.7 Å thick, with its lowest 50% of atoms held. In rev-vdW-DF2's tests of this slab with Cl, CO and an adatom, a finer k-mesh than the energies' moved an energy of adsorption by up to 0.03 eV (1.5%), a wider cell (where the site was the same) by 0.02 eV (0.8%), and more held layers by 0.02 eV (0.9%), where the percentages are of those energies' mean size. ", "method": "Plane-wave PAW DFT in our DFT code. rev-vdW-DF2 made the structures and vibrations, from starts that learned potentials proposed, and r²SCAN+rVV10, optB88-vdW and RPBE are single points on those structures. optB88-vdW is close kin to rev-vdW-DF2, so their agreement shows little, and RPBE has no dispersion, so it binds large fragments too weakly. A star marks what is adsorbed. Each fragment is alone in its cell on a clean face, where a film that grows is crowded and rough. Energies are electronic, with no zero-point energy unless they say so. The slab is Mo100, with its lowest 50 atoms held, in a cell of 1.75 nm² by 25 Å, with a dipole correction. Its k-mesh is 2×2 shifted for structures and 3×3 for energies, which are extrapolated from a Gaussian smearing of 0.2 eV. Each energy had a search for lower electronic states. rev-vdW-DF2's also tested for a magnet, and the other methods have spin only where it found one. Wavenumbers are with the slab held still, so by the reduced mass the stretch of a bond to one of its atoms is too low, by up to about half where that atom is much the lighter. Reactants and products are each at their lowest found, and apart, from runs that aren't among those timed here. For a metal complex that any cycle doses, a whole silane, H2, O2, O3 and N2O, that is only among the forms in which it lands from the gas. Atoms count as bonded within 1.22 times the sum of their covalent radii plus 0.1 Å, and hollows of different stacking aren't told apart.", "search": "The learned potential PET-MAD began 36 scans and 80 guesses with the bonds half made, and refined the lowest, which it also tried at 24 other places. Another learned potential climbed from 32 copies of the lowest tops. DFT tried 3 of the lowest paths, and a lower one may exist. Moves between sites and conformers are taken to be faster than the step. One calculator jumped between all these structures, which is the likely cause of any warning on its trajectory's energy.", "known_errors": ["Against 15 barriers of small molecules on Ru, Rh, Ir and NiAl, derived from measurements (three are those of functionals that match molecular beams, one of them RPBE), the mean absolute error was 0.41 eV (46% of the mean size) in rev-vdW-DF2, 0.50 (55%) in r²SCAN+rVV10, 0.35 (39%) in optB88-vdW and 0.16 (18%) in RPBE. On average rev-vdW-DF2 put the 7 from the gas 0.56 eV (77%) too low, the 5 splittings on the surface 0.29 eV (31%) too low and the 3 recombinations 0.28 eV (22%) too high. In rev-vdW-DF2, 29 differences between them of over 0.2 eV (0.87 on average) were 58% off, and 86% had the right sign. So rev-vdW-DF2 missed our pass mark (0.2 eV and 25%, with differences under 50% off and 85% right in sign). RPBE met it. Trends between faces are barely tested. No measured case had a halogen, a precursor or a large ligand, or was on Mo or a silicide.", "In all 26 whole reactions that were checked against tabulated enthalpies (of metal halides, carbonyls and RuO₄), all four methods put the way from the gaseous precursor to the film too far uphill, by a mean 1.6 to 1.9 eV a molecule (47% to 57% of the mean size). Their spread doesn't show this error, and how it's shared among the steps is unknown.", "A random 162 steps were searched again on PET-MAD alone, about three times as hard and from another seed. In rev-vdW-DF2 its top was over 0.1 eV lower (about 14% of a typical barrier) in 24, and that much higher in 11. Only 10 of the lower ones were converged saddles that lead to the products, and those were at most 0.5 eV lower.", "As a test of the program alone, VASP made r²SCAN+rVV10 single points on the same structures for 1099 steps of smaller fragments without spin. Its barriers differed from our DFT code's by a mean 0.004 eV (0.6% of their mean size), and by at most 0.03."], "outcome": "The top is a saddle that was converged on DFT's forces, with a negative curvature along its mode. DFT relaxations from its two sides gave the structures before and after it. Those could stop at 0.05 eV/Å, so either may be a shelf and no true minimum.", "top_above_the_reactants_eV": {"rev-vdW-DF2": 0.28, "r²SCAN+rVV10": 0.36, "optB88-vdW": 0.28, "RPBE": 0.44, "range": "0.16 eV, 47% of their mean size (0.08 eV without RPBE)"}, "reaction_energy_eV": {"rev-vdW-DF2": -0.42, "r²SCAN+rVV10": -0.34, "optB88-vdW": -0.5, "RPBE": -0.82, "range": "0.48 eV, 92% of their mean size (0.16 eV without RPBE)", "signs": "agree"}, "rates": {"about": "By transition-state theory, at kT/h over the highest in free energy of the top and the two sides, with no tunnelling, diffusion or count of equivalent paths. Where two fragments meet, a constant is per site, and is to be multiplied by both coverages. The adsorbate's atoms vibrate harmonically on a rigid slab, with imaginary modes and those under 50 cm⁻¹ raised to that, which understates the entropy of what is loosely bound.", "°C": [200, 300, 400], "forward": {"rev-vdW-DF2_zero_point_change_to_the_top_eV": -0.03, "rev-vdW-DF2_prefactor_over_the_top_at_300_°C_per_s": "1.4e+13", "log10_rate_constant_per_s": {"rev-vdW-DF2": [10.4, 10.9, 11.3], "r²SCAN+rVV10": [9.6, 10.2, 10.7], "optB88-vdW": [10.4, 10.9, 11.3], "RPBE": [8.8, 9.6, 10.2], "range": [1.6, 1.3, 1.1], "range_without_RPBE": [0.8, 0.7, 0.6]}}, "backward": {"rev-vdW-DF2_zero_point_change_to_the_top_eV": -0.05, "rev-vdW-DF2_prefactor_over_the_top_at_300_°C_per_s": "1.7e+12", "log10_rate_constant_per_s": {"rev-vdW-DF2": [5.1, 6.4, 7.3], "r²SCAN+rVV10": [5.2, 6.5, 7.4], "optB88-vdW": [4.3, 5.7, 6.7], "RPBE": [-0.7, 1.6, 3.2], "range": [5.9, 4.9, 4.2], "range_without_RPBE": [0.9, 0.8, 0.7]}}}, "in_rev-vdW-DF2": {"apart": {"Al(CH3)3*": "Al to 3 Mo; C to 1 Mo (×3)", "MoOF4*": "Mo to 4 Mo; F to 1 Mo (×3); O to 3 Mo", "Al(CH3)3F*": "Al to 3 Mo; C to 1 Mo (×2); H to 1 Mo (×2); F to 1 Mo", "MoOF3*": "Mo to 4 Mo; F to 1 Mo (×2); O to 1 Mo"}, "along_the_path": {"before": {"eV_against_the_top_on_the_structures_mesh": -0.22, "parting_Mo14–F18_Å": 2.2, "forming_Al1–F18_Å": 3.31, "bonded": "Al to 3 Mo; C to 1 Mo (×3); Mo to 4 Mo; F to 1 Mo (×3); O to 3 Mo"}, "top": {"eV_against_the_top_on_the_structures_mesh": 0.0, "parting_Mo14–F18_Å": 3.23, "forming_Al1–F18_Å": 2.19, "bonded": "Al to 4 Mo; C to 1 Mo (×3); H to 1 Mo; Mo to 3 Mo; F to 1 Mo (×3); O to 3 Mo"}, "after": {"eV_against_the_top_on_the_structures_mesh": -0.01, "parting_Mo14–F18_Å": 3.3, "forming_Al1–F18_Å": 1.97, "bonded": "Al to 4 Mo; C to 1 Mo (×3); H to 1 Mo; Mo to 3 Mo; F to 1 Mo (×3); O to 3 Mo"}}, "at_the_top": {"bonds_to_the_slab_Å": {"Al1–Mo(s)": [2.73, 2.74, 2.8, 3.31], "C2–Mo(s)": [2.37], "H5–Mo(s)": [2.13], "C6–Mo(s)": [2.62], "C10–Mo(s)": [2.65], "Mo14–Mo(s)": [2.63, 2.65, 2.69], "F16–Mo(s)": [2.37], "F17–Mo(s)": [2.29], "F18–Mo(s)": [2.02], "O19–Mo(s)": [2.06, 2.11, 2.15]}, "own_bonds_Å": {"Al1–C2": 2.13, "Al1–C6": 2.02, "Al1–C10": 2.01, "Mo14–F15": 1.89, "Mo14–F16": 1.97, "Mo14–F17": 2.0, "Al1–F18": 2.19, "Mo14–O19": 2.09}, "bader_charge_e": -2.33, "bader_charges_e": {"Al1": 2.07, "C2": -0.69, "C6": -0.72, "C10": -0.72, "Mo14": 1.49, "F15": -0.62, "F16": -0.67, "F17": -0.67, "F18": -0.75, "O19": -1.11}, "work_function_eV": {"clean": 4.84, "with_it": 4.74}, "d_band_centre_of_the_bonded_atoms_when_clean_eV": -0.2, "largest_move_of_a_slab_atom_Å": 0.18, "wavenumbers_cm-1": "79i 61 85 90 100 115 121 133 151 153 160 174 181 186 198 203 210 226 236 261 269 284 295 395 407 434 437 451 471 479 507 512 523 603 607 614 633 680 686 1195 1202 1212 1273 1306 1315 1366 1368 1387 2492 2564 2598 2931 2938 2939 3006 3023 3025", "structure_Å": "Al1 0.00 0.00 2.20; C2 1.70 -1.25 2.50; H3 2.31 -0.59 3.14; H4 1.27 -2.06 3.11; H5 2.50 -1.80 1.90; C6 -1.47 -1.30 2.68; H7 -2.29 -1.61 1.97; H8 -1.10 -2.23 3.12; H9 -2.05 -0.72 3.42; C10 0.81 1.78 2.69; H11 0.80 2.67 2.00; H12 1.83 1.71 3.08; H13 0.12 2.13 3.48; Mo14 -4.44 3.11 2.14; F15 -3.15 3.66 3.41; F16 -5.65 4.64 2.46; F17 -4.32 1.12 2.31; F18 -1.74 1.32 2.10; O19 -6.22 2.40 1.32; Mo(s) -1.24 -1.19 0.07; Mo(s) -2.08 1.49 0.12; Mo(s) 1.52 -1.11 0.14; Mo(s) 0.68 1.54 0.06; Mo(s) -3.08 4.01 0.07; Mo(s) -5.83 4.16 0.14; Mo(s) -4.83 1.40 0.10; Mo(s) -7.60 1.51 0.07"}}, "notes": ["Whatever has over nine atoms other than H is in a wider cell than the rest. Each energy is taken against its own cell's clean slab."], "run_times": ["a search for a fragment's poses with the learned potential PET-MAD (113 atoms): 751 s on 16 vCPUs (AMD EPYC).", "a search for a step's saddles with the learned potential PET-MAD (119 atoms): 5,828 s on 16 vCPUs (Intel Xeon).", "rev-vdW-DF2 search for a saddle and its ends in our DFT code, with the learned potential PET-MAD choosing the steps, 2 runs (119 atoms): 1,055 to 3,352 s each on 16 vCPUs (AMD EPYC, Intel Xeon).", "rev-vdW-DF2 relaxation of a slab in our DFT code (100 atoms): 112 s on 16 vCPUs (AMD EPYC).", "rev-vdW-DF2 single point on a slab in our DFT code, with a search for lower electronic states, 2 runs (100 atoms): 64 to 610 s each on 16 vCPUs (AMD EPYC).", "r²SCAN+rVV10 single point on a slab in our DFT code, with a search for lower electronic states, 2 runs (100 to 119 atoms): 253 to 1,316 s each on 16 vCPUs (AMD EPYC, Intel Xeon).", "optB88-vdW single point on a slab in our DFT code, with a search for lower electronic states, 2 runs (100 to 119 atoms): 78 to 182 s each on 16 vCPUs (AMD EPYC).", "RPBE single point on a slab in our DFT code, with a search for lower electronic states, 2 runs (100 to 119 atoms): 63 to 298 s each on 16 vCPUs (AMD EPYC, Intel Xeon).", "searches for saddles and their ends with a learned potential, and not DFT (119 atoms): 37 s on one shared H100.", "a run of our DFT code that needed more memory (119 atoms): 626 s on 16 vCPUs (AMD EPYC).", "rev-vdW-DF2 single point on a slab in our DFT code, with a search for lower electronic states (119 atoms): 405 s on 32 vCPUs (Intel Xeon).", "rev-vdW-DF2 force constants of an adsorbate by finite differences in our DFT code, 4 runs (119 atoms): 1,342 to 3,394 s each on 16 vCPUs (AMD EPYC, Intel Xeon)."]}